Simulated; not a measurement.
{"formula": "KTl2TbCl6", "space_group": "P2_1/c", "property": "orbital make-up of the electronic states", "method": {"name": "r²SCAN+rVV10, with Löwdin's projections of the states", "program": "our DFT code", "known_error": "In our tests on 61 crystals, our DFT code and VASP agreed within 0.05 eV on a centre and 1 point on a share nine times in ten, but another choice of orbitals often changes a share by 10 to 60% of itself, and typically moves a centre by 0.1 eV, or by 0.3 for an early metal's d and 0.7 for a metal's p."}, "notes": ["Our DFT code projects the states on free atoms' orbitals, made orthogonal by Löwdin's method, and our own script averages over energy, so counts and shares are approximate.", "A shell's centre is the mean energy of the middle 80% of its filled states, over all its element's atoms, and its marks are the means around their 10% and 90% points. Its count includes its share of the bonds, so a formally empty shell has one too.", "Energies are from the valence-band top, and states are counted down to −17 eV. A shell may have gaps between its marks, so its centre is a mean and needn't be a level. Weight in a distant band can pull a mark far out, and the centre too.", "The shares of the highest filled and the lowest empty state are means over any states that are degenerate with them. Those within 0.3 eV can differ, since a flatter band nearby can outweigh that state.", "The rest of the states lies in shells that aren't named, such as most elements' outer s, or in no orbital, as between the atoms. Most metals' empty p shells aren't projected on, so their neighbours' counts and shares take in part of that weight.", "The d shell of Tb is wide enough to take in part of the neighbours' states, so its weight in the filled states can be too high.", "These states are calculated without spin–orbit coupling, which would split Tl 6p.", "The remaining notes are on the crystal's structure and ground state.", "Tb is calculated as trivalent, with its 4f electrons held in the core, so their moment and levels are left out. Its PAW file is pslibrary's, regenerated with an added f projector that was set by agreement with VASP.", "The gap in r²SCAN+rVV10 is usually too narrow, but the 4f levels that are left out, above all Pr's and Tb's, can really lie inside a wide gap, and make the real one narrower still.", "With spin–orbit coupling a gap in r²SCAN+rVV10 is usually too narrow, so it needn't be nearer the real one than the gap without.", "The ground state's values with spin–orbit coupling are our DFT code's without it, plus the changes that VASP finds in r²SCAN, since our DFT code can't add it with our PAW files that hold 4f electrons in the core."], "caution": "The crystal's structure or ground state is in some doubt; see the notes after the results.", "values": {"filled_shells": {"K 3p": {"electrons_per_atom": 6.0, "centre_eV": -11.57, "lower_mark_eV": -11.6, "upper_mark_eV": -11.5}, "Tl 6s": {"electrons_per_atom": 2.0, "centre_eV": -2.69, "lower_mark_eV": -4.1, "upper_mark_eV": -0.2}, "Tl 6p": {"electrons_per_atom": 0.7, "centre_eV": null, "lower_mark_eV": null, "upper_mark_eV": -1.2}, "Tb 5d": {"electrons_per_atom": 1.6, "centre_eV": null, "lower_mark_eV": null, "upper_mark_eV": -1.4}, "Cl 3p": {"electrons_per_atom": 5.5, "centre_eV": -1.59, "lower_mark_eV": -2.7, "upper_mark_eV": -0.7}}, "shares_within_0.3_eV_of_the_valence_band_top_percent": {"Cl 3p": 63, "Tl 6s": 33, "Tb 5d": 2, "Tl 6p": 1, "the rest": 1}, "shares_within_0.3_eV_of_the_conduction_band_bottom_percent": {"Tl 6p": 58, "Tb 5d": 26, "Cl 3p": 4, "the rest": 11}, "shares_of_the_highest_filled_state_percent": {"Cl 3p": 66, "Tl 6s": 32, "Tl 6p": 1, "the rest": 1}, "shares_of_the_lowest_empty_state_percent": {"Tl 6p": 65, "Tb 5d": 17, "Cl 3p": 2, "the rest": 16}}, "structure": {"cell": {"a": 7.139, "b": 8.081, "c": 12.381, "beta": 121.58}, "sites": [["K", "2a", 0, 0, 0], ["Tl", "4e", 0.2068, 0.0848, 0.7437], ["Tb", "2d", 0.5, 0, 0.5], ["Cl", "4e", 0.1449, 0.164, 0.4554], ["Cl", "4e", 0.2765, 0.7185, 0.4324], ["Cl", "4e", 0.3955, 0.0514, 0.2637]], "relaxed_in": "r²SCAN+rVV10", "starting_structure": "a calculated one from the Alexandria database"}, "ground_state": {"method": "r²SCAN+rVV10", "program": "our DFT code", "energy_above_hull_meV_per_atom": 31, "magnetic_order_without_4f_moments": "none"}, "notes_on_the_results": {"notes": ["Part of Tl 6p lies far down, among the s bands, which pull its lower mark down to −13.8 eV, and can pull its centre too, which comes out at −4.17 eV, so neither is given as a value.", "Part of Tb 5d lies far down, among the s bands, which pull its lower mark down to −13.8 eV, and can pull its centre too, which comes out at −3.80 eV, so neither is given as a value.", "The highest energy at which K 3p holds most of the states is −11.48 eV, and the next band begins 2.15 eV above that.", "The remaining notes are on the crystal's structure and ground state.", "The ground state's band edges weren't searched for again with spin–orbit coupling, so its gap with that may be too wide."]}, "run_times": {"this_property": ["Our DFT code, r²SCAN+rVV10 single point with density of states (20 atoms, 36 k-points, 336-point k-mesh for the density of states): 94 s on 16 vCPUs (Intel Xeon)."]}}